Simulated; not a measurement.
{"material": "amorphous Zr₇₃Ni₁₄Cu₁₃", "family": "amorphous metals", "design": {"base": "Zr", "second": "Cu", "second_percent": 13, "third": "Ni", "third_percent": 14, "fourth": null, "fourth_percent": 0}, "nominal_atomic_percent": {"Cu": 13.0, "Ni": 14.0, "Zr": 73.0}, "method": "One cell of this glass, which learned potentials quenched from the melt and DFT then relaxed. One cell's values scatter about the glass's. So fast a quench leaves more disorder than a real glass has, and the composition may really crystallise or unmix. VASP then calculated the cells in r²SCAN at one k-point, without spin. A cell counts as relaxed if no force is over 0.15 eV/Å. For the moduli, our DFT code relaxed the atoms of this cell further, to a tolerance of 0.01 eV/Å, in r²SCAN at one k-point, at VASP's volume and with spin treated as in VASP. No atom moved by more than 0.05 Å. Our DFT code then relaxed the atoms again under each of six strains, at ±1%. A cell gives no moduli if an atom then moves by over 0.15 Å. One k-point is coarse for a metal, so a finer mesh could move the moduli either way. The moduli are Voigt's averages, an upper bound. Neighbours are counted within the mean of their solid-angle shells, and their means are over the atoms. The mean bond length averages each kind of bond's median. The formation energy is from the elements' crystals and molecules, whose runs had their own cutoff and k-meshes, with no correction.", "check_against_measurements": {"summary": "Against measurements on amorphous metals, this method's mean error, and its root-mean-square error in a change, were: density 3% high and 9% (31 cases); Young's modulus 9% low and 17% (58 cases, and 2 with no value). Over amorphous materials of all sorts, they were 1% high and 2% for 50 bond lengths, and 1% high and 13% for 53 coordination numbers. No formation energy or thermal conductivity was compared. Magnetisations were compared almost only for alloys rich in Fe, Co and Ni. The spins start parallel, so a dilute alloy can keep a moment here and really be no ferromagnet, as Co₄₅Y₅₅ did, with 0.12 T. Moduli for which DFT relaxed the atoms under strain, as here, weren't compared with measurements. In those that were, a learned potential proposed how the atoms shift, which relaxes them less fully, and so gives stiffer values. So this record's method is probably further below measured moduli, on average, than that comparison shows.", "properties": {"density": {"bar": "missed, with an error in a change of 9%, against a bar of 5.5% and 80% for predicting no change", "least_change_taken_as_resolved": "10%"}, "Young's modulus": {"bar": "unchecked", "least_change_taken_as_resolved": "22%"}}}, "atoms_in_the_cell": {"Cu": 14, "Ni": 14, "Zr": 75}, "density_g_per_cm3": 6.939, "youngs_modulus_gpa": 53.509, "mean_coordination": 12.175, "mean_bond_length_angstrom": 3.042, "formation_energy_ev_per_atom": -0.061, "bulk_modulus_gpa": 105.176, "shear_modulus_gpa": 18.905, "failures": [], "structure_from_the_learned_potential": {"cubic_cell_side_angstrom": 12.694, "positions_angstrom": {"Cu": [[9.813, 12.337, 7.248], [8.77, 4.633, 0.934], [7.098, 8.67, 1.93], [2.281, 6.383, 8.314], [8.029, 6.747, 8.743], [2.399, 10.077, 2.594], [7.104, 3.98, 2.861], [1.299, 11.519, 7.732], [6.315, 5.244, 4.903], [10.085, 10.1, 0.004], [12.514, 10.784, 3.78], [7.365, 0.582, 10.991], [9.717, 3.839, 3.371], [4.552, 0.448, 5.026]], "Ni": [[12.206, 12.356, 9.025], [9.127, 7.591, 5.362], [6.72, 2.848, 10.03], [0.166, 0.913, 1.433], [1.635, 4.476, 6.629], [9.681, 11.499, 4.777], [3.979, 12.129, 2.528], [3.093, 4.711, 0.77], [11.707, 3.266, 11.114], [6.259, 12.388, 3.339], [2.342, 0.258, 6.059], [2.791, 7.884, 4.321], [4.118, 2.433, 0.323], [6.295, 10.108, 6.677]], "Zr": [[4.596, 10.846, 10.882], [10.508, 5.555, 11.573], [6.429, 8.99, 9.237], [6.576, 2.639, 5.205], [12.153, 8.003, 0.108], [9.668, 8.477, 10.282], [0.0, 10.962, 1.169], [1.929, 2.729, 1.957], [9.715, 11.942, 9.911], [12.197, 12.588, 6.05], [1.897, 2.737, 11.277], [10.323, 8.977, 2.565], [6.829, 7.293, 6.522], [8.793, 9.816, 7.477], [4.604, 4.509, 11.33], [8.118, 1.87, 7.983], [2.453, 6.565, 11.031], [6.762, 11.955, 8.85], [11.116, 2.891, 1.105], [3.383, 3.865, 8.637], [4.661, 10.552, 4.47], [3.813, 5.747, 5.959], [8.722, 7.585, 0.315], [0.347, 4.584, 9.369], [9.615, 0.058, 0.236], [8.178, 11.186, 2.246], [9.608, 4.442, 8.943], [1.741, 10.061, 5.549], [11.212, 6.101, 4.634], [9.828, 1.83, 5.399], [8.304, 6.34, 3.254], [4.082, 8.554, 6.805], [2.997, 2.763, 5.131], [9.18, 2.493, 11.105], [6.334, 4.369, 7.887], [4.937, 1.467, 7.501], [1.439, 5.341, 3.708], [7.759, 9.504, 4.501], [6.72, 2.992, 0.226], [12.178, 10.354, 10.993], [2.759, 0.008, 0.353], [4.39, 4.7, 3.057], [1.453, 1.798, 7.916], [3.976, 11.427, 7.587], [2.197, 9.489, 12.216], [4.889, 6.592, 9.054], [1.726, 0.043, 3.612], [7.417, 5.487, 10.995], [11.825, 4.197, 6.757], [10.478, 7.019, 7.591], [5.261, 7.958, 11.812], [6.036, 5.966, 1.063], [4.939, 1.807, 2.699], [4.89, 10.044, 1.33], [2.016, 12.189, 10.156], [11.817, 9.835, 8.154], [0.457, 8.179, 3.149], [7.365, 12.386, 5.674], [7.473, 10.402, 11.859], [12.533, 2.72, 4.246], [8.25, 1.578, 2.628], [5.258, 7.615, 3.66], [12.229, 0.776, 11.578], [2.97, 7.22, 1.455], [4.626, 1.402, 10.596], [0.774, 7.243, 6.43], [12.552, 7.471, 9.826], [2.348, 9.186, 9.121], [0.631, 5.116, 0.127], [11.204, 1.867, 8.671], [11.184, 5.925, 1.929], [8.818, 4.683, 6.01], [11.071, 9.348, 5.409], [11.008, 0.184, 3.035], [6.148, 0.101, 0.546]]}}, "structure_relaxed_by_dft": {"cubic_cell_side_angstrom": 12.697, "positions_angstrom": {"Cu": [[9.708, 12.443, 7.286], [8.739, 4.68, 0.943], [7.186, 8.641, 1.772], [2.092, 6.505, 8.348], [7.998, 6.813, 8.273], [2.524, 10.017, 2.595], [7.087, 4.031, 2.862], [1.261, 11.607, 7.786], [6.262, 5.311, 4.897], [10.102, 10.02, 12.601], [12.305, 10.673, 4.004], [7.593, 0.616, 10.877], [9.572, 3.956, 3.372], [4.639, 0.458, 5.135]], "Ni": [[12.292, 12.266, 9.262], [8.842, 7.319, 5.735], [6.821, 2.943, 10.087], [0.18, 0.895, 1.635], [1.404, 4.663, 6.44], [9.898, 11.197, 5.072], [4.0, 12.136, 2.572], [3.155, 4.707, 0.642], [11.716, 3.155, 11.274], [6.288, 12.361, 3.295], [2.347, 0.271, 6.084], [2.819, 7.794, 4.228], [4.187, 2.49, 0.305], [6.238, 10.296, 6.614]], "Zr": [[4.636, 10.767, 10.809], [10.644, 5.525, 11.635], [6.474, 9.093, 9.096], [6.513, 2.663, 5.281], [12.307, 7.979, 0.202], [9.641, 8.389, 10.192], [12.674, 10.966, 1.3], [2.093, 2.606, 2.018], [9.608, 11.765, 9.849], [12.107, 12.687, 6.153], [2.053, 2.707, 11.215], [10.385, 9.07, 2.407], [6.374, 7.583, 6.28], [8.75, 9.801, 7.344], [4.691, 4.55, 11.004], [8.15, 2.057, 7.966], [2.411, 6.549, 11.131], [6.732, 12.159, 8.635], [11.157, 2.816, 1.298], [3.124, 4.105, 8.477], [4.707, 10.504, 4.501], [3.726, 5.786, 5.859], [8.831, 7.454, 0.332], [0.236, 4.502, 9.475], [9.801, 0.057, 0.206], [8.168, 11.21, 2.136], [9.68, 4.442, 9.0], [1.669, 10.135, 5.594], [11.279, 5.761, 4.742], [9.84, 1.992, 5.314], [8.282, 6.459, 3.339], [3.697, 8.534, 6.777], [2.987, 2.8, 5.202], [9.186, 2.689, 11.311], [6.188, 4.448, 7.905], [4.669, 1.648, 7.673], [1.437, 5.249, 3.701], [7.779, 9.488, 4.373], [6.648, 3.118, 0.205], [12.205, 10.382, 10.991], [2.854, 0.042, 0.404], [4.437, 4.703, 2.971], [1.421, 1.761, 7.964], [3.979, 11.432, 7.566], [2.236, 9.612, 12.289], [4.785, 6.773, 9.022], [1.745, 12.645, 3.697], [7.488, 5.676, 10.816], [11.821, 3.726, 6.879], [10.676, 6.828, 7.625], [5.379, 8.031, 11.738], [5.947, 6.0, 0.919], [5.009, 1.742, 2.706], [5.044, 10.142, 1.319], [2.203, 12.183, 10.198], [11.78, 9.798, 8.071], [0.509, 8.151, 3.209], [7.61, 12.422, 5.475], [7.523, 10.368, 11.807], [12.634, 2.596, 4.25], [8.277, 1.628, 2.499], [5.263, 7.648, 3.413], [12.506, 0.74, 11.775], [2.99, 7.191, 1.41], [4.819, 1.401, 10.672], [0.714, 7.282, 6.337], [12.559, 7.484, 9.873], [2.213, 9.289, 9.201], [0.676, 4.969, 0.345], [11.171, 1.682, 8.977], [11.101, 6.0, 2.004], [8.69, 4.727, 6.093], [10.874, 8.804, 5.28], [10.926, 0.094, 3.158], [6.38, 0.171, 0.463]]}}, "run_times": ["tight r²SCAN relaxation in our DFT code, 6 runs (97 to 103 atoms): 45 to 194 s each on 16 vCPUs (AMD EPYC, Intel Xeon).", "r²SCAN relaxations in our DFT code at a strain of each sign, 26 runs (97 to 103 atoms): 81 to 305 s each on 16 vCPUs (AMD EPYC, Intel Xeon)."]}